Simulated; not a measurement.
{"material": "amorphous Si₃₇Ge₂₇Te₃₆", "family": "selector and phase-change alloys", "design": {"base": "Ge", "second": "Si", "second_percent": 37, "third": "Te", "third_percent": 36, "fourth": null, "fourth_percent": 0}, "nominal_atomic_percent": {"Ge": 27.0, "Si": 37.0, "Te": 36.0}, "method": "One cell of this glass, which learned potentials quenched from the melt and DFT then relaxed. One cell's values scatter about the glass's. The melts were cooled under a load, which was chosen to bring six trial glasses near their measured densities. So fast a quench leaves more disorder than a real glass has, and the composition may really crystallise or unmix. VASP then calculated the cells in r²SCAN+rVV10 at one k-point, without spin. A cell counts as relaxed if no force is over 0.15 eV/Å. A learned potential proposes how the ions follow a strain or a field, and directions in which it slides are pinned. That can leave one cell's modulus a fifth too high. The moduli are Voigt's averages, an upper bound. Neighbours are counted within 0.4 Å of the sum of their covalent radii but not across four-membered rings, and their means are over the atoms. The mean bond length averages each kind of bond's median. The formation energy is from the elements' crystals and molecules, whose runs had their own cutoff and k-meshes, with no correction. The electrons' responses are plain r²SCAN's. The spectrum is of independent electrons on a finer mesh, with the empty bands raised by HSE06's shift. Tauc's line is fitted where α is 100,000 to 400,000 per cm. The index is at 1550 nm, from that spectrum alone. The index leaves out the defects' absorption, below the Tauc gap or under 0.25 eV in r²SCAN. A nearly gapless cell's index can be a fifth from the others'.", "check_against_measurements": {"summary": "Against measurements on chalcogenide films and glasses, this method's mean error, and its root-mean-square error in a change, were: density 3% low and 4% (32 cases, and 1 with no value); Young's modulus 14% low and 20% (32 cases); index 7% high and 11% (18 cases); dielectric constant κ 4% high and 24% (8 cases, and 2 with no value); Tauc gap 22% low and 29% (27 cases). Over amorphous materials of all sorts, they were 1% high and 2% for 50 bond lengths, and 1% high and 13% for 53 coordination numbers. Between like materials the Tauc gap did no better than predicting no change. There were too few cases to judge dielectric constant κ. No formation energy or thermal conductivity was compared.", "properties": {"density": {"bar": "met", "least_change_taken_as_resolved": "10%"}, "Young's modulus": {"bar": "missed, with an error in a change of 20%, against a bar of 13% and 44% for predicting no change", "least_change_taken_as_resolved": "22%"}, "refractive index": {"bar": "missed, with an error in a change of 11%, against a bar of 3.5% and 22% for predicting no change", "least_change_taken_as_resolved": "13%"}, "mean bond length": {"bar": "missed, with an error in a change of 2.7% among films, against a bar of 2% and 22% for predicting no change", "least_change_taken_as_resolved": "4%"}, "mean coordination number": {"bar": "missed, with an error in a change of 13% (15% among films), against a bar of 10% and 69% for predicting no change", "least_change_taken_as_resolved": "17%"}}, "failed": {"Tauc gap, between like materials": "an error in a change of 29%, against a bar of 9% and 24% for predicting no change"}}, "atoms_in_the_cell": {"Ge": 27, "Si": 37, "Te": 36}, "density_g_per_cm3": 4.488, "youngs_modulus_gpa": 44.338, "mean_coordination": 3.28, "mean_bond_length_angstrom": 2.496, "formation_energy_ev_per_atom": 0.101, "static_dielectric_constant": 16.573, "refractive_index": 3.928, "tauc_gap_ev": 0.692, "bulk_modulus_gpa": 29.935, "shear_modulus_gpa": 17.691, "electronic_dielectric_constant": 12.576, "hse06_gap_between_levels_at_gamma_ev": 0.922, "failures": [], "structure_from_the_learned_potential": {"cubic_cell_side_angstrom": 14.127, "positions_angstrom": {"Ge": [[12.02, 10.029, 13.157], [8.535, 13.252, 9.477], [5.424, 11.526, 1.781], [10.424, 1.816, 0.76], [5.416, 8.367, 10.814], [6.473, 5.429, 6.271], [13.575, 12.075, 12.654], [11.939, 12.788, 7.806], [9.855, 5.464, 1.522], [12.97, 3.742, 13.434], [10.685, 6.473, 11.195], [2.98, 11.714, 2.121], [6.071, 12.474, 10.042], [9.097, 4.658, 11.98], [0.537, 11.691, 5.115], [2.202, 13.428, 5.456], [4.108, 4.842, 9.229], [13.718, 1.813, 6.629], [9.244, 2.957, 10.129], [4.48, 7.254, 14.115], [8.386, 0.184, 7.195], [10.593, 3.342, 8.103], [0.935, 5.458, 8.069], [4.897, 13.702, 8.272], [8.984, 2.638, 4.388], [10.193, 6.047, 5.212], [3.541, 10.217, 12.178]], "Si": [[11.609, 7.643, 4.21], [2.94, 13.908, 3.229], [6.992, 2.739, 9.274], [1.819, 1.038, 7.024], [2.038, 3.351, 3.988], [3.661, 4.505, 2.561], [11.024, 7.601, 1.928], [3.544, 2.728, 10.191], [6.065, 4.251, 2.702], [11.616, 13.77, 3.726], [12.293, 1.351, 2.207], [9.505, 9.313, 2.635], [10.022, 1.718, 6.384], [8.72, 1.327, 2.385], [6.388, 4.924, 8.651], [3.033, 4.729, 7.16], [10.548, 4.002, 13.845], [11.251, 5.485, 7.243], [6.339, 1.27, 7.488], [3.115, 2.703, 5.974], [5.314, 2.013, 5.538], [8.037, 7.034, 5.409], [12.542, 3.48, 3.176], [11.88, 0.341, 5.994], [10.396, 4.356, 3.579], [1.998, 1.689, 2.27], [13.443, 5.422, 6.342], [3.483, 6.957, 10.223], [7.463, 5.822, 1.631], [12.776, 2.627, 8.714], [13.996, 3.589, 4.99], [9.931, 0.723, 10.724], [9.309, 13.324, 3.233], [6.808, 3.6, 4.784], [4.488, 12.446, 11.953], [2.994, 0.722, 9.064], [14.124, 4.193, 9.918]], "Te": [[5.876, 10.141, 8.89], [8.15, 12.485, 5.324], [9.161, 11.489, 1.413], [10.515, 9.863, 4.961], [2.28, 13.317, 10.954], [12.955, 11.716, 3.12], [5.37, 0.276, 3.679], [7.472, 6.875, 9.72], [13.965, 7.512, 5.023], [6.936, 2.541, 1.029], [5.703, 2.098, 11.389], [3.99, 11.912, 6.598], [1.415, 2.942, 11.59], [3.26, 6.985, 2.242], [8.342, 9.093, 6.734], [10.19, 11.296, 9.056], [13.09, 8.297, 0.707], [2.5, 6.743, 12.561], [0.146, 0.707, 0.849], [13.748, 9.906, 11.122], [1.614, 10.878, 14.086], [2.207, 10.013, 4.015], [1.586, 7.846, 8.783], [6.625, 5.955, 13.385], [7.237, 8.065, 3.09], [11.336, 7.434, 8.806], [9.971, 14.027, 13.101], [12.445, 0.388, 9.96], [9.857, 8.671, 12.398], [13.249, 5.882, 11.761], [3.298, 2.989, 0.554], [5.53, 9.703, 13.945], [5.298, 13.527, 14.089], [4.144, 6.511, 5.761], [13.823, 4.927, 1.57], [13.765, 10.974, 7.484]]}}, "structure_relaxed_by_dft": {"cubic_cell_side_angstrom": 14.11, "positions_angstrom": {"Ge": [[11.947, 10.096, 13.086], [8.508, 13.244, 9.471], [5.492, 11.516, 1.804], [10.371, 1.81, 0.743], [5.613, 8.266, 10.855], [6.467, 5.45, 6.249], [13.634, 12.125, 12.649], [11.901, 12.762, 7.773], [9.855, 5.425, 1.517], [12.973, 3.724, 13.438], [10.628, 6.458, 11.169], [3.031, 11.673, 2.154], [6.056, 12.474, 10.077], [9.024, 4.623, 11.973], [0.527, 11.692, 5.127], [2.246, 13.406, 5.46], [4.137, 4.847, 9.226], [13.733, 1.796, 6.629], [9.238, 2.962, 10.104], [4.515, 7.258, 0.027], [8.357, 0.142, 7.17], [10.596, 3.296, 8.083], [0.939, 5.475, 8.082], [4.861, 13.643, 8.28], [8.941, 2.629, 4.392], [10.196, 6.026, 5.178], [3.51, 10.193, 12.199]], "Si": [[11.617, 7.631, 4.168], [2.953, 13.873, 3.217], [6.967, 2.696, 9.276], [1.869, 1.06, 7.01], [2.037, 3.347, 3.957], [3.636, 4.541, 2.539], [10.999, 7.572, 1.888], [3.536, 2.742, 10.169], [6.043, 4.272, 2.699], [11.576, 13.737, 3.709], [12.244, 1.327, 2.179], [9.485, 9.292, 2.605], [9.995, 1.679, 6.363], [8.659, 1.329, 2.37], [6.414, 4.879, 8.607], [3.04, 4.764, 7.167], [10.549, 3.977, 13.784], [11.238, 5.448, 7.224], [6.308, 1.235, 7.491], [3.119, 2.761, 5.962], [5.291, 2.039, 5.567], [8.052, 7.03, 5.379], [12.513, 3.429, 3.186], [11.888, 0.323, 5.96], [10.39, 4.309, 3.581], [1.995, 1.662, 2.27], [13.433, 5.391, 6.333], [3.586, 6.982, 10.206], [7.473, 5.807, 1.653], [12.78, 2.601, 8.723], [13.987, 3.562, 4.972], [9.919, 0.741, 10.694], [9.251, 13.301, 3.244], [6.781, 3.609, 4.771], [4.446, 12.437, 11.969], [2.985, 0.741, 9.064], [14.092, 4.207, 9.921]], "Te": [[5.955, 10.122, 8.97], [8.049, 12.414, 5.286], [9.142, 11.474, 1.403], [10.526, 9.865, 4.929], [2.217, 13.365, 10.965], [12.966, 11.702, 3.101], [5.367, 0.375, 3.643], [7.572, 6.869, 9.564], [13.963, 7.497, 5.05], [6.923, 2.591, 1.007], [5.675, 2.107, 11.41], [3.997, 11.827, 6.592], [1.419, 2.993, 11.617], [3.122, 7.003, 2.214], [8.461, 9.013, 6.796], [10.197, 11.286, 9.108], [13.015, 8.252, 0.563], [2.589, 6.674, 12.531], [0.141, 0.642, 0.868], [13.682, 9.995, 11.054], [1.624, 10.892, 0.014], [2.174, 9.976, 4.044], [1.645, 7.873, 8.777], [6.581, 5.835, 13.392], [7.184, 8.066, 3.094], [11.433, 7.394, 8.803], [9.798, 14.03, 13.057], [12.447, 0.352, 9.966], [9.784, 8.758, 12.272], [13.189, 5.882, 11.785], [3.247, 3.02, 0.547], [5.57, 9.725, 13.878], [5.212, 13.552, 14.1], [4.155, 6.62, 5.847], [13.752, 4.959, 1.626], [13.721, 10.937, 7.481]]}}, "run_times": ["melt and quench on a learned NEP in LAMMPS, and an anneal on PET-MAD-S 1.6, 6 runs (100 atoms): 1,222 to 1,264 s each on 4 vCPUs (AMD EPYC).", "r²SCAN+rVV10 relaxation in VASP, 6 runs (100 atoms): 279 to 862 s each on 16 vCPUs (AMD EPYC, Intel Xeon).", "r²SCAN response to a field in VASP, 2 runs (100 atoms): 2,330 to 2,380 s each on 16 vCPUs (AMD EPYC).", "r²SCAN+rVV10 force constants in VASP, 2 runs (100 atoms): 761 to 846 s each on 16 vCPUs (AMD EPYC).", "r²SCAN+rVV10 elastic constants in VASP, 6 runs (100 atoms): 599 to 2,266 s each on 16 vCPUs (AMD EPYC, Intel Xeon).", "HSE06 levels in VASP, 4 runs (100 atoms): 117 to 191 s each on 16 vCPUs (AMD EPYC, Intel Xeon).", "r²SCAN optical spectrum in VASP, 4 runs (100 atoms): 490 to 643 s each on 16 vCPUs (AMD EPYC).", "r²SCAN response to a field in VASP, with no result, 2 runs: 48 to 95 s each on 16 vCPUs (AMD EPYC, Intel Xeon)."]}